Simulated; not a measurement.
{"formula": "ScGa2Al3", "space_group": "C2/c", "property": "relaxed structure and formation energy", "method": {"name": "r²SCAN", "program": "dft", "known_error": "On alloys and other crystals with few anions or none in our tests, it missed measured formation enthalpies by 0.05 eV per atom and volumes by 1.5% on average. Its competing phases and elements may have used any of our builds. Put on one zero, their energies agreed within 0.13 meV per atom in nine of ten, but about one magnetic run in fifty ended in another state."}, "notes": ["A learned potential took the relaxation's first steps, and DFT finished it. No distortion of lower symmetry was looked for, except any that an order of spins or orbitals brings, so the crystal may be unstable against one.", "The hull is built from a list of measured and predicted phases of these elements, in the same method. Most of those were relaxed by a learned potential and then loosely by DFT, which in a few left the potential's cell as it was.", "In our tests the cohesive energies of 22 transition metals missed by 0.4 eV per atom on average, and a compound carries its elements' errors in proportion.", "The states at the Fermi level are averaged over about 0.1 eV.", "A label such as Al1 counts that element's sites, in the structure's order.", "The formation energy is relative to hcp Sc (ferromagnetic in r²SCAN, unlike the real metal; the moments lower that metal by about 40 meV per Sc atom), α-Ga and fcc Al.", "Our list of phases has no other structure of this formula, so none was compared."], "structure": {"cell": {"a": 5.689, "b": 9.18, "c": 7.792, "beta": 90.55}, "sites": [["Sc", "4e", 0, 0.1175, 0.25], ["Ga", "8f", 0.2473, 0.3728, 0.4185], ["Al", "4e", 0, 0.6164, 0.25], ["Al", "8f", 0.2395, 0.3726, 0.0854]], "relaxed_in": "r²SCAN", "before_relaxation": {"source": "a calculated one from the Alexandria database", "space_group": "C2/c", "cell": {"a": 5.739, "b": 9.17, "c": 7.933, "beta": 90.55}, "sites": [["Sc", "4e", 0, 0.1183, 0.25], ["Ga", "8f", 0.2469, 0.373, 0.417], ["Al", "4e", 0, 0.6173, 0.25], ["Al", "8f", 0.2394, 0.3725, 0.0845]]}}, "values": {"formation_energy_eV_per_atom": -0.266, "energy_above_hull_meV_per_atom": 71, "cohesive_energy_eV_per_atom": 3.68, "band_gap_eV": 0.0, "states_at_fermi_level_per_eV_per_atom": 0.38, "unenhanced_sommerfeld_coefficient_mJ_per_K2_per_mol_of_atoms": 0.89, "density_g_per_cm3": 4.33, "volume_Å3_per_atom": 16.96, "magnetic_order": "none", "dimensions_of_bonding": 3, "is_polar": false, "nearest_neighbours_Å": {"Ga–Ga": 2.59, "Ga–Al": 2.6, "Sc–Al": 2.84}, "neighbours": {"Sc": "8 Al at 2.84 to 3.02 Å and 6 Ga (2 at 2.95, 2 at 2.98 and 2 at 3.03 Å)", "Ga": "1 Ga at 2.59 Å, 7 Al at 2.60 to 3.06 Å and 3 Sc (1 at 2.95, 1 at 2.98 and 1 at 3.03 Å)", "Al1": "2 Sc at 2.84 Å, 6 Al (2 at 2.92, 2 at 2.94 and 2 at 3.06 Å) and 6 Ga (2 at 2.94, 2 at 2.95 and 2 at 3.06 Å)", "Al2": "4 Ga at 2.60 to 2.92 Å, 4 Al at 2.62 to 3.06 Å and 3 Sc (1 at 2.98, 1 at 3.00 and 1 at 3.02 Å)"}, "lowest_mixture_of_other_formulas": [{"formula": "Sc2Ga3Al3", "space_group": "Pmmm", "share_of_atoms": 0.333, "formation_energy_eV_per_atom": -0.502, "structure_is_from": "Alexandria"}, {"formula": "Sc2Ga5Al", "space_group": "Pbam", "share_of_atoms": 0.333, "formation_energy_eV_per_atom": -0.51, "structure_is_from": "Alexandria"}, {"formula": "Al", "share_of_atoms": 0.333}], "energy_above_that_mixture_meV_per_atom": 71}, "notes_on_the_results": {"notes": ["No lower state came from starting with parallel or opposed spins."]}, "run_times": {"relaxation_and_ground_state": ["The learned potential PET-MAD, first guess at the structure, which DFT may not use (12 atoms): 11 s on 4 vCPUs (AMD EPYC).", "r²SCAN single point, 3 runs (12 atoms): from 11 s (192 k-points, light settings) to 14 s (48 k-points, spin-polarised) on 4 vCPUs, summing to 38 s.", "r²SCAN single point, 8 runs: from 8 s (12 atoms, 144 k-points, spin-polarised, light settings) to 36 s (24 atoms, 96 k-points, spin-polarised, light settings) on 16 vCPUs, summing to 2.2 min.", "r²SCAN relaxation, 2 runs (12 atoms): 11 s (180 k-points, 6 steps) and 15 s (420 k-points, 5 steps) on 16 vCPUs (AMD EPYC).", "r²SCAN single point with band energies (12 atoms, 240 k-points, bands at 298 k-points): 14 s on 16 vCPUs (AMD EPYC).", "Together these used 49 vCPU-minutes."]}}